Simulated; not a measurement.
{"formula": "RbAs", "space_group": "P2_12_12_1", "property": "effective masses", "method": {"name": "r²SCAN+rVV10 without spin–orbit coupling or phonons, as the bare bands' conductivity masses, averaged over each edge's carriers at 300 K", "program": "The DFT code and BoltzTraP2 26.3.1", "known_error": "In our tests against HSE06 with spin–orbit coupling, r²SCAN's mean masses were 8% off for the electrons of 12 semiconductors and 13% off for the holes of nine, which were mostly too light."}, "notes": ["A carrier's mass is the harmonic mean over directions.", "The distance to the next band is the least at one k-point, among the states within 0.1 eV of the edge."], "caution": "The crystal's structure or ground state is in some doubt; see the notes after the results.", "structure": {"cell": {"a": 6.56, "b": 6.88, "c": 11.98}, "sites": [["Rb", "4a", 0.0959, 0.1122, 0.4153], ["Rb", "4a", 0.1723, 0.3378, 0.78], ["As", "4a", 0.0913, 0.5727, 0.5286], ["As", "4a", 0.1738, 0.1811, 0.1086]], "relaxed_in": "r²SCAN+rVV10", "starting_structure": "a measured one from the Crystallography Open Database"}, "values": {"electron_mass_mₑ": 0.5, "electron_masses_by_direction_mₑ": {"along a": 0.26, "along c": 0.69, "along b": 1.5}, "electron_density_of_states_mass_mₑ": 0.61, "effective_density_of_conduction_states_at_300_K_per_cm3": 1.2e+19, "conduction_bottom_at": "Γ", "distance_to_the_next_conduction_band_eV": 0.41, "hole_mass_mₑ": 1.1, "hole_masses_by_direction_mₑ": {"along a": 0.41, "along b": 3.7, "along c": 22}, "hole_density_of_states_mass_mₑ": 2.7, "effective_density_of_valence_states_at_300_K_per_cm3": 1.1e+20, "valence_top_at": "Γ", "distance_to_the_next_valence_band_eV": 0.0}, "ground_state": {"method": "r²SCAN+rVV10", "program": "dft", "energy_above_hull_meV_per_atom": 0, "magnetic_order": "none"}, "notes_on_the_results": {"notes": ["The remaining notes are on the crystal's structure and ground state.", "At its size, the gap in r²SCAN+rVV10 is typically 20 to 40% too narrow, by our tests, and can be under half the real one."]}, "run_times": {"this_property": ["r²SCAN+rVV10 single point with band energies, 6 runs (16 atoms, 48 k-points): from 20 s (bands at 27 k-points) to 73 s (bands at 320 k-points) on 16 vCPUs (AMD EPYC), summing to 4.9 min.", "BoltzTraP2, band interpolation and Boltzmann transport (16 atoms, 6 bands, 654 irreducible k-points): 11 s on 4 vCPUs (AMD EPYC).", "Together these used 79 vCPU-minutes."]}}